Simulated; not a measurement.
{"formula": "Rb3VTe3Se", "space_group": "R3m", "property": "refractive index and optical absorption", "method": {"name": "r²SCAN+rVV10 by independent particles, moved to HSE06's gap, without excitons, local fields, phonons or spin–orbit coupling", "program": "dft", "known_error": "In our tests on 54 crystals with direct gaps over 1.2 eV, it missed the refractive index measured below the gap by 3% on average, while Abbe numbers were about a quarter too high, and absorption near the edge was often only half the measured."}, "notes": ["If p, d or f levels of Te form a band edge, spin–orbit coupling mixes them, which can brighten a weak or forbidden transition, though not one that parity forbids, and can shrink the spread between polarisations.", "The onsets share the error of HSE06's gap. We have no test on such crystals, and in our tests on other compounds of early transition metals HSE06 was usually wider than the measured gap, mostly an edge of absorption, by 0.4 to 1.0 eV.", "Coordinates of k are in the reciprocal axes of the conventional cell.", "The remaining notes are on the crystal's structure and ground state.", "Without spin–orbit coupling, a narrow gap in r²SCAN+rVV10 of a compound of Sb, Te, Hg or Tl can be too wide as well as too narrow."], "caution": "Some of these results are doubtful; see the notes after them.", "structure": {"cell": {"a": 12.266, "c": 7.2}, "sites": [["Rb", "9b", 0.1537, 0.8463, 0], ["V", "3a", 0, 0, 0.626], ["Te", "9b", 0.1128, 0.8872, 0.515], ["Se", "3a", 0, 0, 0.9373]], "relaxed_in": "r²SCAN+rVV10", "starting_structure": "a calculated one from the Open Quantum Materials Database"}, "values": {"refractive_index_at_long_wavelengths": 2.42, "electronic_permittivity": 5.84, "refractive_index_at_589_nm": 2.8, "refractive_index_at_589_nm_by_polarisation": {"across c": 2.84, "along c": 2.76}, "birefringence_at_long_wavelengths": 0.142, "birefringence_at_589_nm": 0.085, "abbe_number": null, "onset_of_direct_absorption_at_1_per_μm_eV": 1.52, "onset_above_band_gap_eV": 0.02, "onset_of_direct_absorption_at_10_per_μm_eV": 1.91, "direct_absorption_at_589_nm_per_μm": 18, "efficiency_of_an_ideal_solar_cell_0.5_μm_thick_by_direct_absorption_percent": 30.8}, "ground_state": {"method": "r²SCAN+rVV10", "program": "dft", "energy_above_hull_meV_per_atom": 70, "magnetic_order": "none"}, "notes_on_the_results": {"notes": ["Every transition is moved up by 0.58 eV, which makes the least direct gap 1.50 eV, as in HSE06. That is also its band gap.", "The transition across r²SCAN+rVV10's least direct gap, at the zone-boundary point k = (0, 1, 0.5), is weak: its Kane energy 2|p|²/m is 0.45 eV, as a mean over polarisations (0.67 across c and 0.00 along c). That is summed over the 2 transitions within about 0.03 eV of the lowest. The first transition at that point whose mean Kane energy is 1 eV or more lies 2.18 eV higher.", "Some polarisation reaches 1 per μm at 1.51 eV, and at 1.78 eV all of them do, a spread of 0.26 eV. By axis, it is first reached at 1.51 eV across c and 1.78 eV along c.", "Up to 9 eV, the mean ε₂, smoothed by 0.1 eV, has 6 peaks, of which the lowest in energy and the most prominent are 5.1 at 2.4 eV, 6.3 at 3.2 eV, 7.4 at 3.9 eV and 5.4 at 5.5 eV.", "Light of 589 nm lies above the direct gap, so the index there is the real part of a complex one, which we haven't tested and which can change fast with the wavelength. The mean index doesn't rise from 656 nm to 486, where it is 3.04 and 2.05, so it has no Abbe number.", "Sunlight (AM1.5G) offers 28.9 mA/cm² above the band gap of 1.50 eV, of which a film 500 nm thick on a mirror, with no reflection at its front, absorbs 27.8. With only the radiative loss of a perfect absorber with that gap, a film's efficiency would be 30.8%.", "Spin–orbit coupling, which is left out, narrows the least direct gap by 0.11 eV, and may move the onsets by as much."]}, "run_times": {"this_property": ["HSE06 single point (8 atoms, 4×4×4 k-mesh): 15 s on 16 vCPUs (Intel Xeon).", "r²SCAN+rVV10 single point with independent-particle optics (8 atoms, 5×5×5 k-mesh, 110 bands, k·p interpolation between the k-points): 80 s on 4 vCPUs (Intel Xeon).", "r²SCAN+rVV10 single point with independent-particle optics (8 atoms, 5×5×5 k-mesh, 1 k-point for the optics, 20 empty bands): 97 s on 4 vCPUs (Intel Xeon).", "Together these used 16 vCPU-minutes."]}}